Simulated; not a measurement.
{"formula": "SrInGaF6", "space_group": "P312", "property": "band gap under pressure", "method": {"name": "r²SCAN, from cells of slightly less and more volume with the shape and atoms relaxed, at 0 K", "program": "dft", "known_error": "In our tests of r²SCAN on nine mostly stiff crystals without moments, the gap's dE/d ln V was on average 1.0 eV from the measured one and its dE/dP 7 meV per GPa, though a soft crystal's error per GPa can be many times that."}, "notes": ["The remaining notes are on the crystal's structure and ground state.", "The gap of a halide in r²SCAN is typically 25 to 35% too narrow, by our tests."], "caution": "Some of these results are doubtful; see the notes after them.", "structure": {"cell": {"a": 5.924, "c": 5.395}, "sites": [["Sr", "1a", 0, 0, 0], ["In", "1d", "1/3", "2/3", 0.5], ["Ga", "1e", "2/3", "1/3", 0], ["F", "6l", 0.3961, 0.0721, 0.8014]], "relaxed_in": "r²SCAN", "starting_structure": "a calculated one from the Alexandria database"}, "values": {"gap_slope_with_pressure_meV_per_GPa": -284, "gap_slope_with_log_volume_eV": 5.99, "least_direct_gap_slope_with_log_volume_eV": 5.68, "hydrostatic_bulk_modulus_GPa": 21.1}, "ground_state": {"method": "r²SCAN", "program": "dft", "energy_above_hull_meV_per_atom": 114, "band_gap_eV": 4.07, "magnetic_order": "none"}, "notes_on_the_results": {"notes": ["With 2% less and more volume (steps of 0.02 in ln V), and the shape and atoms relaxed, the pressure changes by +0.44 and −0.41 GPa, which is a bulk modulus of 21.1 GPa. Each 1% of volume changes a by 0.02% and c by 0.96%.", "The r²SCAN gap changes by −119 meV when squeezed and by +120 meV when stretched, so dE/d ln V is 5.99 eV and dE/dP is −283.8 meV per GPa.", "The least direct gap changes by −114 meV when squeezed and by +113 meV when stretched, so its dE/d ln V is 5.68 eV and its dE/dP is −269.0 meV per GPa.", "In this method a strain lowers the structure's energy, so it is mechanically unstable, and these results are for it with its symmetry kept."]}, "run_times": {"this_property": ["r²SCAN relaxation in a fixed cell, 5 runs (9 atoms, 7×7×7 k-mesh): from 8 s (2 steps) to 15 s (4 steps) on 16 vCPUs (AMD EPYC), summing to 53 s.", "r²SCAN single point with band energies, 3 runs (9 atoms, 80 k-points, bands at 41 k-points): 12 to 13 s each on 4 vCPUs (AMD EPYC), summing to 38 s.", "Together these used 17 vCPU-minutes."]}}